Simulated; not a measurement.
{"formula": "Zr4Zn2N", "space_group": "Fd-3m", "property": "vacancy", "of": {"defect": "Zn vacancy", "charge": 0}, "method": {"name": "r²SCAN supercell, relaxed in a fixed cell", "program": "dft", "known_error": "In 25 pure metals the vacancy's energy was 0.3 eV from the measured one on average and up to 1.1 eV off; no alloy or metallic compound was checked, and of magnetic compounds only two oxides, whose O vacancies were 0.3 and 0.9 eV too high."}, "notes": ["It is in a supercell of 56 atoms that repeats every 8.8 Å.", "In the compound the chemical potential of Zn is at most its element's, and wherever it is lower, the vacancy costs less by as much."], "structure": {"origin_choice": 2, "cell": {"a": 12.442}, "sites": [["Zr", "16c", 0, 0, 0], ["Zr", "48f", 0.4432, 0.125, 0.125], ["Zn", "32e", 0.2132, 0.2132, 0.2132], ["N", "16d", 0.5, 0.5, 0.5]], "relaxed_in": "r²SCAN", "starting_structure": "a calculated one from the Alexandria database"}, "values": {"formation_energy_with_its_atom_put_in_its_element_eV": 1.51, "the_same_with_no_atom_moved_eV": 1.97, "element_as": "hcp Zn (space group P6_3/mmc)", "change_of_net_moment_muB": 0.0}, "ground_state": {"method": "r²SCAN", "program": "dft", "energy_above_hull_meV_per_atom": 28, "magnetic_order": "none"}, "notes_on_the_results": {"notes": ["Relaxing moves the nearest atoms: 9 Zr by between 0.32 Å inwards and 0.06 Å outwards; 3 Zn by 0.10 Å outwards on average.", "A learned potential (PET-OMat) gave DFT its first guess, and found no other low minimum by pushing the atoms around this vacancy. From the undistorted crystal, DFT reached the same energy."]}, "run_times": {"this_property": ["The learned potential PET-OMat, relaxations of a supercell with a vacancy (55 atoms, 1 defect position): 39 s on 16 vCPUs (AMD EPYC).", "r²SCAN relaxation in a fixed cell (55 atoms, 25 k-points, 5 steps): 6 s on one H100 GPU.", "r²SCAN relaxation in a fixed cell, 2 runs (25 k-points): 35 s (55 atoms, 6 steps) and 56 s (56 atoms, 4 steps) on 16 vCPUs.", "r²SCAN single point, 4 runs: from 17 s (28 atoms, 50 k-points) to 51 min (55 atoms, 25 k-points, spin-polarised) on 4 vCPUs, summing to 55 min.", "r²SCAN single point, 2 runs (55 atoms, 25 k-points, spin-polarised): 2.4 to 3.2 min each on 16 vCPUs (AMD EPYC).", "r²SCAN single point, 2 runs (55 atoms): 8 s (200 k-points) and 9 s (25 k-points, spin-polarised) on one H100 GPU.", "Together these used 5.7 vCPU-hours and 23 s of an H100.", "Its runs, timed or not, include those on the perfect crystal, but not any shared ones behind its element's energy."]}}